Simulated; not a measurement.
{"pair": "Mg–Ta", "atomic_numbers": [12, 73], "series": ["Short-range repulsion between Mg and another atom", "Short-range repulsion between Ta and another atom"], "about": "The energy of two neutral atoms as they're pushed together, over that of the separate atoms in the same method. It sets how an ion scatters and slows in plasma etching, sputtering and implantation. Each value is that of the lowest electronic state found with the nuclei at rest. A real collision can be too fast to stay in that state, and can eject electrons, and in a solid the neighbours change the last few eV.", "method": "All-electron calculations in PySCF, spin-unrestricted, with scalar relativity (spin-free X2C), Gaussian nuclei, density fitting and no spin–orbit coupling. The basis is Dyall's uncontracted all-electron triple-zeta one, to which we added even-tempered diffuse functions, and d and f functions in its gaps. It has no counterpoise correction. Of the functionals, r²SCAN is the main one, and only ωB97M-V has a term for dispersion.", "search": "At each distance r²SCAN searched the spins and the numbers of filled σ, π, δ and φ orbitals, in the like double-zeta basis, with real orbitals and the symmetry C2v. It moved one electron at a time, tried the neighbouring distances' configurations and orbitals, and tried opposite spins on the two atoms. The other methods ranked up to twelve of its configurations within 2 eV of its lowest, in that basis. Its own lowest few and each of theirs were then run in the triple-zeta basis, where each method gives its lowest. They all start from r²SCAN's orbitals, so they can miss a state that it puts higher or lacks, as where Hartree–Fock would part the two spins further, or slide into another of the same symmetry. No solution's stability was tested, so one may be a saddle point, and too high. For each free atom, up to eight within 2 eV were run in every method. A d-block atom was also run from every high-spin filling of its s and d orbitals, and of their hybrids. Under about 100 eV, Hartree–Fock then made a like search of its own for the pair, and gives the lower of its two results. MP2 and CCSD(T) weren't run on that search's states.", "correlated_methods": "CCSD(T) is unrestricted MP2 in the triple-zeta basis, plus the difference between CCSD(T) and MP2 in the double-zeta one, without its highest empty orbitals. For the pair it's the lowest over the configurations that are lowest in r²SCAN, ωB97M-V or MP2. A run with an amplitude over 0.6 has broken down, and isn't counted, for the pair or for an atom. CCSD(T) also needs the same Hartree–Fock determinant in both bases. So under 100 eV it isn't given where a jump in the difference between their MP2 correlation energies suggests otherwise, as at about 0.2% of points. MP2 and CCSD(T) correlate the outer 37 of the 85 electrons, and are given only at distances where a gap still lies between those and the rest. In MP2 tests of four heavy pairs that freeze shallow shells, that raised the repulsion by up to 4% at 20 to 110 eV, and by up to 16% at a few eV.", "formulas": "ZBL, Kr–C and Molière aren't calculations of this pair. They're the general screened Coulomb formulas that simulators of sputtering and implantation use, with the last two on Firsov's screening length, as in SDTrimSP's manual (Mutzke et al., report IPP 2019-02).", "numerical_checks": "A sample of 89 pairs was searched again, about twice as widely. Atoms with open d shells are the hardest to search, and there is one such atom in 39 of those pairs, and two in 14. Of the sample's 1845 distances, the second search was over 0.05 eV lower at 5 (at worst by 0.08 eV, for Mg–La at 2.2 Å, or 4% of its energy of 2.11 eV), and the first at 4 (at worst by 0.12 eV, for Br–Zr at 2 Å, or 7.1% of its energy of -1.67 eV). At 24 test geometries of 12 pairs, a much finer grid, exact integrals on the same density, and dropping fewer nearly dependent functions each moved r²SCAN's repulsion by at most 0.004 eV, and at most 0.7%.", "lab_check": "This sort of pair hasn't been checked against measurements, which we have only for pairs of noble gases. Pairs of noble gases missed our check against 26 curves of 14 pairs, which were fitted to the scattering of fast beams between 1954 and 1974, and mostly come from one review (Leonas, Sov. Phys. Usp. 15, 266 (1973)). At the middles of those curves, from 0.4 to 78 eV, r²SCAN's closest approach is off by a mean 5.4% (the mark was 5%, the signed mean is +3.7% and the worst 13%), CCSD(T)'s by 5.4% and the ZBL formula's by 9.7%. In its changes between pairs, of a mean 0.61 Å, r²SCAN is off by 21% (the mark was a third), with the right sign in 219 of the 222 over 0.1 Å.", "doubts": ["All the methods lack spin–orbit coupling, which is strong in Ta. In rough tests of six pairs with W, Pt, Pb or Bi (smeared r²SCAN without spin, in the double-zeta basis), it raised the repulsion by 8 to 48% at 2 to 5 eV, and moved it by up to 5% near 35 eV, and by at most 0.6% over 200 eV. So the last few eV are probably too low, and the free atom's spin needn't be the real one's.", "Some of these results are doubtful; see the notes after them."], "free_atoms_in_r²SCAN": {"Mg": {"spin": 0, "highest_filled_level_eV": -4.82}, "Ta": {"spin": 3, "highest_filled_level_eV": -4.72}}, "energies_eV": [{"distance_Å": 0.25, "r²SCAN": 8333.7, "LDA": 8321.6, "PBE0": 8332.1, "ωB97M-V": 8335.9, "Hartree–Fock": 8335.9, "MP2": 8331.0, "CCSD(T)": 8332.9, "ZBL": 9052.5, "Kr–C": 8529.1, "Molière": 8594.1}, {"distance_Å": 0.3, "r²SCAN": 5293.7, "LDA": 5284.4, "PBE0": 5292.2, "ωB97M-V": 5295.1, "Hartree–Fock": 5293.1, "MP2": 5288.6, "CCSD(T)": 5290.3, "ZBL": 5861.1, "Kr–C": 5527.4, "Molière": 5785.5}, {"distance_Å": 0.35, "r²SCAN": 3518.7, "LDA": 3511.1, "PBE0": 3517.7, "ωB97M-V": 3520.2, "Hartree–Fock": 3518.8, "MP2": 3513.2, "CCSD(T)": 3515.4, "ZBL": 3961.6, "Kr–C": 3731.8, "Molière": 4074.6}, {"distance_Å": 0.4, "r²SCAN": 2439.9, "LDA": 2432.9, "PBE0": 2439.2, "ωB97M-V": 2441.5, "Hartree–Fock": 2441.4, "MP2": 2434.8, "CCSD(T)": 2437.4, "ZBL": 2769.2, "Kr–C": 2599.9, "Molière": 2961.6}, {"distance_Å": 0.45, "r²SCAN": 1743.2, "LDA": 1736.8, "PBE0": 1742.7, "ωB97M-V": 1744.9, "Hartree–Fock": 1745.9, "MP2": 1738.9, "CCSD(T)": 1741.5, "ZBL": 1988.8, "Kr–C": 1857.7, "Molière": 2201.7}, {"distance_Å": 0.5, "r²SCAN": 1266.3, "LDA": 1260.6, "PBE0": 1266.0, "ωB97M-V": 1268.0, "Hartree–Fock": 1269.4, "MP2": 1262.3, "CCSD(T)": 1264.9, "ZBL": 1460.2, "Kr–C": 1355.4, "Molière": 1664.3}, {"distance_Å": 0.6, "r²SCAN": 690.8, "LDA": 686.1, "PBE0": 690.6, "ωB97M-V": 692.1, "Hartree–Fock": 693.5, "MP2": 687.3, "CCSD(T)": 689.3, "ZBL": 829.0, "Kr–C": 759.0, "Molière": 985.0}, {"distance_Å": 0.7, "r²SCAN": 399.9, "LDA": 396.0, "PBE0": 399.8, "ωB97M-V": 400.9, "Hartree–Fock": 402.7, "MP2": 397.1, "CCSD(T)": 398.7, "ZBL": 496.0, "Kr–C": 447.9, "Molière": 602.0}, {"distance_Å": 0.8, "r²SCAN": 247.8, "LDA": 244.4, "PBE0": 247.7, "ωB97M-V": 248.6, "Hartree–Fock": 250.9, "MP2": 245.8, "CCSD(T)": 247.1, "ZBL": 308.4, "Kr–C": 274.8, "Molière": 376.2}, {"distance_Å": 0.9, "r²SCAN": 161.5, "LDA": 158.3, "PBE0": 161.6, "ωB97M-V": 162.4, "Hartree–Fock": 165.2, "MP2": 160.1, "CCSD(T)": 161.3, "ZBL": 197.7, "Kr–C": 173.6, "Molière": 238.9}, {"distance_Å": 1.0, "r²SCAN": 107.1, "LDA": 104.8, "PBE0": 107.6, "ωB97M-V": 108.5, "Hartree–Fock": 110.5, "MP2": 107.0, "CCSD(T)": 108.0, "ZBL": 129.8, "Kr–C": 112.1, "Molière": 153.7}, {"distance_Å": 1.1, "r²SCAN": 70.87, "LDA": 69.1, "PBE0": 71.23, "ωB97M-V": 72.09, "Hartree–Fock": 73.63, "MP2": 70.63, "CCSD(T)": 71.67, "ZBL": 87.1, "Kr–C": 73.59, "Molière": 99.87}, {"distance_Å": 1.2, "r²SCAN": 47.07, "LDA": 45.64, "PBE0": 47.42, "ωB97M-V": 48.18, "Hartree–Fock": 49.45, "MP2": 46.92, "CCSD(T)": 47.7, "ZBL": 59.53, "Kr–C": 48.94, "Molière": 65.43}, {"distance_Å": 1.3, "r²SCAN": 31.74, "LDA": 30.37, "PBE0": 32.08, "ωB97M-V": 32.75, "Hartree–Fock": 33.74, "MP2": 31.67, "CCSD(T)": 32.34, "ZBL": 41.38, "Kr–C": 32.88, "Molière": 43.17}, {"distance_Å": 1.4, "r²SCAN": 21.65, "LDA": 20.41, "PBE0": 22.05, "ωB97M-V": 22.55, "Hartree–Fock": 23.56, "MP2": 21.86, "CCSD(T)": 22.37, "ZBL": 29.21, "Kr–C": 22.27, "Molière": 28.65}, {"distance_Å": 1.5, "r²SCAN": 14.98, "LDA": 13.94, "PBE0": 15.38, "ωB97M-V": 15.86, "Hartree–Fock": 16.84, "MP2": 15.47, "CCSD(T)": 15.7, "ZBL": 20.91, "Kr–C": 15.18, "Molière": 19.12}, {"distance_Å": 1.6, "r²SCAN": 10.62, "LDA": 9.757, "PBE0": 11.03, "ωB97M-V": 11.51, "Hartree–Fock": 12.2, "MP2": 11.26, "CCSD(T)": 11.38, "ZBL": 15.17, "Kr–C": 10.41, "Molière": 12.81}, {"distance_Å": 1.8, "r²SCAN": 5.357, "LDA": 4.836, "PBE0": 5.676, "ωB97M-V": 6.339, "Hartree–Fock": 6.474, "MP2": 5.885, "CCSD(T)": 6.164, "ZBL": 8.259, "Kr–C": 4.954, "Molière": 5.817}, {"distance_Å": 2.0, "r²SCAN": 2.423, "LDA": 1.973, "PBE0": 2.616, "ωB97M-V": 3.153, "Hartree–Fock": 3.409, "MP2": 2.886, "CCSD(T)": 3.001, "ZBL": 4.678, "Kr–C": 2.391, "Molière": 2.675}, {"distance_Å": 2.2, "r²SCAN": 0.68, "LDA": 0.374, "PBE0": 0.862, "ωB97M-V": 1.461, "Hartree–Fock": 1.63, "MP2": 1.347, "CCSD(T)": 1.329, "ZBL": 2.734, "Kr–C": 1.166, "Molière": 1.242}, {"distance_Å": 2.4, "r²SCAN": -0.207, "LDA": -0.433, "PBE0": -0.014, "ωB97M-V": 0.536, "Hartree–Fock": 0.708, "MP2": 0.522, "CCSD(T)": 0.443, "ZBL": 1.638, "Kr–C": 0.573, "Molière": 0.582}, {"distance_Å": 2.6, "r²SCAN": -0.588, "LDA": -0.761, "PBE0": -0.378, "ωB97M-V": 0.102, "Hartree–Fock": 0.291, "MP2": -0.019, "CCSD(T)": 0.033, "ZBL": 1.001, "Kr–C": 0.284, "Molière": 0.274}], "closest_approach": {"about": "The turning point of a head-on collision with that energy in the centre-of-mass frame, by interpolating each method's energies.", "values": [{"energy_eV": 1, "distance_Å": {"r²SCAN": 2.152, "LDA": 2.106, "PBE0": 2.178, "ωB97M-V": 2.284, "Hartree–Fock": 2.319, "MP2": 2.275, "CCSD(T)": 2.26, "ZBL": 2.6, "Kr–C": 2.243, "Molière": 2.257}, "formulas'_errors_in_%_of_r²SCAN's_distance": {"ZBL": 20.8, "Kr–C": 4.2, "Molière": 4.9}, "of_the_methods_but_Hartree–Fock": {"spread_in_%_of_r²SCAN's_distance": 8.3, "against_ZBL": "all stop the atoms closer together"}}, {"energy_eV": 3, "distance_Å": {"r²SCAN": 1.952, "LDA": 1.915, "PBE0": 1.968, "ωB97M-V": 2.014, "Hartree–Fock": 2.037, "MP2": 1.989, "CCSD(T)": 2.0, "ZBL": 2.165, "Kr–C": 1.937, "Molière": 1.97}, "formulas'_errors_in_%_of_r²SCAN's_distance": {"ZBL": 10.9, "Kr–C": -0.7, "Molière": 1.0}, "of_the_methods_but_Hartree–Fock": {"spread_in_%_of_r²SCAN's_distance": 5.1, "against_ZBL": "all stop the atoms closer together"}}, {"energy_eV": 10, "distance_Å": {"r²SCAN": 1.618, "LDA": 1.593, "PBE0": 1.63, "ωB97M-V": 1.646, "Hartree–Fock": 1.662, "MP2": 1.637, "CCSD(T)": 1.642, "ZBL": 1.736, "Kr–C": 1.611, "Molière": 1.662}, "formulas'_errors_in_%_of_r²SCAN's_distance": {"ZBL": 7.3, "Kr–C": -0.4, "Molière": 2.8}, "of_the_methods_but_Hartree–Fock": {"spread_in_%_of_r²SCAN's_distance": 3.3, "against_ZBL": "all stop the atoms closer together"}}, {"energy_eV": 30, "distance_Å": {"r²SCAN": 1.315, "LDA": 1.303, "PBE0": 1.318, "ωB97M-V": 1.323, "Hartree–Fock": 1.332, "MP2": 1.314, "CCSD(T)": 1.32, "ZBL": 1.392, "Kr–C": 1.323, "Molière": 1.389}, "formulas'_errors_in_%_of_r²SCAN's_distance": {"ZBL": 5.9, "Kr–C": 0.7, "Molière": 5.6}, "of_the_methods_but_Hartree–Fock": {"spread_in_%_of_r²SCAN's_distance": 1.5, "against_ZBL": "all stop the atoms closer together"}}, {"energy_eV": 100, "distance_Å": {"r²SCAN": 1.017, "LDA": 1.011, "PBE0": 1.018, "ωB97M-V": 1.02, "Hartree–Fock": 1.025, "MP2": 1.016, "CCSD(T)": 1.019, "ZBL": 1.065, "Kr–C": 1.027, "Molière": 1.1}, "formulas'_errors_in_%_of_r²SCAN's_distance": {"ZBL": 4.8, "Kr–C": 1.0, "Molière": 8.2}, "of_the_methods_but_Hartree–Fock": {"spread_in_%_of_r²SCAN's_distance": 0.9, "against_ZBL": "all stop the atoms closer together"}}, {"energy_eV": 300, "distance_Å": {"r²SCAN": 0.759, "LDA": 0.756, "PBE0": 0.759, "ωB97M-V": 0.759, "Hartree–Fock": 0.761, "MP2": 0.757, "CCSD(T)": 0.758, "ZBL": 0.806, "Kr–C": 0.782, "Molière": 0.849}, "formulas'_errors_in_%_of_r²SCAN's_distance": {"ZBL": 6.3, "Kr–C": 3.0, "Molière": 12.0}, "of_the_methods_but_Hartree–Fock": {"spread_in_%_of_r²SCAN's_distance": 0.4, "against_ZBL": "all stop the atoms closer together"}}, {"energy_eV": 1000, "distance_Å": {"r²SCAN": 0.538, "LDA": 0.537, "PBE0": 0.538, "ωB97M-V": 0.538, "Hartree–Fock": 0.538, "MP2": 0.537, "CCSD(T)": 0.538, "ZBL": 0.566, "Kr–C": 0.551, "Molière": 0.597}, "formulas'_errors_in_%_of_r²SCAN's_distance": {"ZBL": 5.2, "Kr–C": 2.5, "Molière": 11.0}, "of_the_methods_but_Hartree–Fock": {"spread_in_%_of_r²SCAN's_distance": 0.2, "against_ZBL": "all stop the atoms closer together"}}, {"energy_eV": 3000, "distance_Å": {"r²SCAN": 0.3712, "LDA": 0.3709, "PBE0": 0.3711, "ωB97M-V": 0.3713, "Hartree–Fock": 0.3712, "MP2": 0.3709, "CCSD(T)": 0.3711, "ZBL": 0.3885, "Kr–C": 0.3797, "Molière": 0.3979}, "formulas'_errors_in_%_of_r²SCAN's_distance": {"ZBL": 4.7, "Kr–C": 2.3, "Molière": 7.2}, "of_the_methods_but_Hartree–Fock": {"spread_in_%_of_r²SCAN's_distance": 0.1, "against_ZBL": "all stop the atoms closer together"}}]}, "momentum_transfer_cross_section": {"about": "The classical scattering integral of 1 − cos θ over the impact area, at that energy in the centre-of-mass frame, by our own quadrature. A calculated curve counts only where it's positive, so the pair's attraction is left out. The nuclear stopping is the energy that the moving atom loses to one at rest, integrated over the impact area, and so is that area times half its loss in a head-on collision. It's for the elements' mean masses, and leaves out electronic stopping.", "values": [{"energy_eV": 100, "area_Å²": {"r²SCAN": 3.82, "LDA": 3.78, "PBE0": 3.83, "ωB97M-V": 3.84, "Hartree–Fock": 3.88, "MP2": 3.81, "CCSD(T)": 3.83, "ZBL": 4.2, "Kr–C": 3.88, "Molière": 4.39}, "formulas'_errors_in_%_of_r²SCAN's_area": {"ZBL": 9.8, "Kr–C": 1.6, "Molière": 14.9}, "nuclear_stopping": {"Mg on Ta": {"energy_in_the_laboratory_eV": 113, "eV_Å²": {"r²SCAN": 90.5, "ZBL": 99.4}}, "Ta on Mg": {"energy_in_the_laboratory_eV": 844, "eV_Å²": {"r²SCAN": 674.0, "ZBL": 740.0}}}}, {"energy_eV": 300, "area_Å²": {"r²SCAN": 2.23, "LDA": 2.21, "PBE0": 2.23, "ωB97M-V": 2.23, "Hartree–Fock": 2.25, "MP2": 2.22, "CCSD(T)": 2.23, "ZBL": 2.47, "Kr–C": 2.32, "Molière": 2.72}, "formulas'_errors_in_%_of_r²SCAN's_area": {"ZBL": 11.0, "Kr–C": 4.2, "Molière": 22.0}, "nuclear_stopping": {"Mg on Ta": {"energy_in_the_laboratory_eV": 340, "eV_Å²": {"r²SCAN": 158.0, "ZBL": 176.0}}, "Ta on Mg": {"energy_in_the_laboratory_eV": 2533, "eV_Å²": {"r²SCAN": 1180.0, "ZBL": 1310.0}}}}, {"energy_eV": 1000, "area_Å²": {"r²SCAN": 1.14, "LDA": 1.13, "PBE0": 1.14, "ωB97M-V": 1.14, "Hartree–Fock": 1.14, "MP2": 1.13, "CCSD(T)": 1.13, "ZBL": 1.27, "Kr–C": 1.2, "Molière": 1.43}, "formulas'_errors_in_%_of_r²SCAN's_area": {"ZBL": 12.0, "Kr–C": 6.0, "Molière": 25.7}, "nuclear_stopping": {"Mg on Ta": {"energy_in_the_laboratory_eV": 1134, "eV_Å²": {"r²SCAN": 269.0, "ZBL": 301.0}}, "Ta on Mg": {"energy_in_the_laboratory_eV": 8445, "eV_Å²": {"r²SCAN": 2000.0, "ZBL": 2240.0}}}}, {"energy_eV": 3000, "area_Å²": {"r²SCAN": 0.572, "LDA": 0.571, "PBE0": 0.572, "ωB97M-V": 0.573, "Hartree–Fock": 0.573, "MP2": 0.571, "CCSD(T)": 0.572, "ZBL": 0.629, "Kr–C": 0.6, "Molière": 0.684}, "formulas'_errors_in_%_of_r²SCAN's_area": {"ZBL": 9.8, "Kr–C": 4.8, "Molière": 19.6}, "nuclear_stopping": {"Mg on Ta": {"energy_in_the_laboratory_eV": 3403, "eV_Å²": {"r²SCAN": 407.0, "ZBL": 447.0}}, "Ta on Mg": {"energy_in_the_laboratory_eV": 25335, "eV_Å²": {"r²SCAN": 3030.0, "ZBL": 3330.0}}}}]}, "electronic_states": {"about": "In r²SCAN. The screening is the energy as a share of the bare nuclei's repulsion. The spin is the excess of electrons with one spin over those with the other, or 2S. Where S² is well over S(S + 1), the determinant mixes several spin states, and its spin needn't be the true ground state's. Other methods' spins are given where their lowest configuration's differs. A dipole is positive if the second atom's end is. The next configuration's energy is over the lowest's, and is given only where one that was run lies within 1 eV. It has to differ in its numbers of σ, π, δ or φ electrons, or of doubly filled orbitals.", "values": [{"distance_Å": 0.25, "screening": 0.165, "electrons": "31 σ, 34 π, 16 δ, 4 φ", "spin": 3, "S²": 3.75, "highest_filled_level_eV": -4.58, "dipole_D": 1.65, "next_configuration_eV": 0.47, "starts_tried": 10}, {"distance_Å": 0.3, "screening": 0.126, "electrons": "31 σ, 34 π, 16 δ, 4 φ", "spin": 3, "S²": 3.75, "highest_filled_level_eV": -4.58, "dipole_D": 1.56, "spin_in_other_methods": {"LDA": 1, "PBE0": 1, "ωB97M-V": 1, "MP2": 1, "CCSD(T)": 1}, "next_configuration_eV": 0.17, "starts_tried": 12}, {"distance_Å": 0.35, "screening": 0.0976, "electrons": "31 σ, 34 π, 16 δ, 4 φ", "spin": 3, "S²": 3.75, "highest_filled_level_eV": -4.66, "dipole_D": 1.33, "next_configuration_eV": 0.64, "starts_tried": 11}, {"distance_Å": 0.4, "screening": 0.0774, "electrons": "31 σ, 34 π, 16 δ, 4 φ", "spin": 3, "S²": 3.75, "highest_filled_level_eV": -4.75, "dipole_D": 1.07, "starts_tried": 11}, {"distance_Å": 0.45, "screening": 0.0622, "electrons": "31 σ, 34 π, 16 δ, 4 φ", "spin": 3, "S²": 3.76, "highest_filled_level_eV": -4.81, "dipole_D": 0.43, "starts_tried": 11}, {"distance_Å": 0.5, "screening": 0.0502, "electrons": "31 σ, 34 π, 16 δ, 4 φ", "spin": 3, "S²": 3.76, "highest_filled_level_eV": -4.78, "dipole_D": -0.4, "starts_tried": 14}, {"distance_Å": 0.6, "screening": 0.0329, "electrons": "31 σ, 34 π, 16 δ, 4 φ", "spin": 3, "S²": 3.76, "highest_filled_level_eV": -4.17, "dipole_D": 2.66, "spin_in_other_methods": {"LDA": 1, "PBE0": 1, "ωB97M-V": 1, "MP2": 1, "CCSD(T)": 1}, "next_configuration_eV": 0.01, "starts_tried": 13}, {"distance_Å": 0.7, "screening": 0.0222, "electrons": "32 σ, 33 π, 16 δ, 4 φ", "spin": 1, "S²": 0.78, "highest_filled_level_eV": -3.85, "dipole_D": 1.99, "next_configuration_eV": 0.63, "starts_tried": 14}, {"distance_Å": 0.8, "screening": 0.0157, "electrons": "32 σ, 33 π, 16 δ, 4 φ", "spin": 1, "S²": 0.77, "highest_filled_level_eV": -3.52, "dipole_D": 2.16, "next_configuration_eV": 0.23, "starts_tried": 20}, {"distance_Å": 0.9, "screening": 0.0115, "electrons": "32 σ, 33 π, 16 δ, 4 φ", "spin": 1, "S²": 0.78, "highest_filled_level_eV": -3.22, "dipole_D": 2.03, "next_configuration_eV": 0.02, "starts_tried": 21}, {"distance_Å": 1.0, "screening": 0.00849, "electrons": "32 σ, 34 π, 15 δ, 4 φ", "spin": 3, "S²": 3.79, "highest_filled_level_eV": -3.51, "dipole_D": 1.0, "spin_in_other_methods": {"Hartree–Fock": 5}, "next_configuration_eV": 0.53, "starts_tried": 19}, {"distance_Å": 1.1, "screening": 0.00618, "electrons": "33 σ, 34 π, 14 δ, 4 φ", "spin": 5, "S²": 8.77, "highest_filled_level_eV": -3.59, "dipole_D": 1.68, "next_configuration_eV": 0.2, "starts_tried": 23}, {"distance_Å": 1.2, "screening": 0.00448, "electrons": "33 σ, 34 π, 14 δ, 4 φ", "spin": 5, "S²": 8.77, "highest_filled_level_eV": -3.62, "dipole_D": 1.69, "spin_in_other_methods": {"LDA": 3}, "next_configuration_eV": 0.23, "starts_tried": 19}, {"distance_Å": 1.3, "screening": 0.00327, "electrons": "33 σ, 34 π, 14 δ, 4 φ", "spin": 5, "S²": 8.77, "highest_filled_level_eV": -3.68, "dipole_D": 1.75, "spin_in_other_methods": {"LDA": 3}, "next_configuration_eV": 0.01, "starts_tried": 20}, {"distance_Å": 1.4, "screening": 0.0024, "electrons": "32 σ, 36 π, 13 δ, 4 φ", "spin": 1, "S²": 0.86, "highest_filled_level_eV": -3.55, "dipole_D": 0.52, "spin_in_other_methods": {"Hartree–Fock": 5, "MP2": 5}, "next_configuration_eV": 0.1, "starts_tried": 21}, {"distance_Å": 1.5, "screening": 0.00178, "electrons": "32 σ, 36 π, 13 δ, 4 φ", "spin": 1, "S²": 0.88, "highest_filled_level_eV": -3.64, "dipole_D": 0.49, "spin_in_other_methods": {"Hartree–Fock": 5, "MP2": 3}, "next_configuration_eV": 0.3, "starts_tried": 20}, {"distance_Å": 1.6, "screening": 0.00135, "electrons": "32 σ, 36 π, 13 δ, 4 φ", "spin": 1, "S²": 0.9, "highest_filled_level_eV": -3.6, "dipole_D": 0.41, "spin_in_other_methods": {"Hartree–Fock": 5, "MP2": 5}, "next_configuration_eV": 0.26, "starts_tried": 22}, {"distance_Å": 1.8, "screening": 0.000764, "electrons": "33 σ, 34 π, 14 δ, 4 φ", "spin": 5, "S²": 9.05, "highest_filled_level_eV": -3.28, "dipole_D": 0.68, "next_configuration_eV": 0.23, "starts_tried": 21}, {"distance_Å": 2.0, "screening": 0.000384, "electrons": "34 σ, 34 π, 13 δ, 4 φ", "spin": 5, "S²": 8.77, "highest_filled_level_eV": -3.81, "dipole_D": 0.43, "next_configuration_eV": 0.03, "starts_tried": 21}, {"distance_Å": 2.2, "screening": 0.000119, "electrons": "34 σ, 34 π, 13 δ, 4 φ", "spin": 5, "S²": 8.76, "highest_filled_level_eV": -3.79, "dipole_D": 0.59, "next_configuration_eV": 0.21, "starts_tried": 22}, {"distance_Å": 2.4, "screening": -3.94e-05, "electrons": "34 σ, 34 π, 13 δ, 4 φ", "spin": 5, "S²": 8.77, "highest_filled_level_eV": -3.74, "dipole_D": 0.62, "spin_in_other_methods": {"ωB97M-V": 3, "Hartree–Fock": 3, "MP2": 3, "CCSD(T)": 3}, "next_configuration_eV": 0.23, "starts_tried": 22}, {"distance_Å": 2.6, "screening": -0.000121, "electrons": "34 σ, 34 π, 13 δ, 4 φ", "spin": 5, "S²": 8.77, "highest_filled_level_eV": -3.64, "dipole_D": 0.59, "spin_in_other_methods": {"LDA": 3, "ωB97M-V": 3, "CCSD(T)": 3}, "next_configuration_eV": 0.17, "starts_tried": 23}]}, "convergence_with_the_basis": [{"distance_Å": 0.35, "r²SCAN_eV": {"double_zeta": 3558.9, "triple_zeta": 3518.7, "quadruple_zeta": 3513.8}, "triple_over_quadruple_in_%": 0.1}, {"distance_Å": 0.8, "r²SCAN_eV": {"double_zeta": 251.5, "triple_zeta": 247.8, "quadruple_zeta": 247.2}, "triple_over_quadruple_in_%": 0.2}, {"distance_Å": 1.3, "r²SCAN_eV": {"double_zeta": 32.03, "triple_zeta": 31.74, "quadruple_zeta": 31.62}, "triple_over_quadruple_in_%": 0.4}, {"distance_Å": 2.0, "r²SCAN_eV": {"double_zeta": 2.439, "triple_zeta": 2.423, "quadruple_zeta": 2.422}, "triple_over_quadruple_in_%": 0.1}], "against_VASP": {"about": "How close VASP's PAW files can come. These are other runs than those above: r²SCAN without spin and with Fermi smearing of 0.3 eV, for the pair and its atoms, so that both codes treat spin and occupations alike. The values are free energies. VASP had its PBE-made files, a cubic box of 11 Å and the stated cutoff. Its error is against PySCF with all electrons, and includes those of its frozen cores, its overlapping spheres, its cutoff and its box, and that of PySCF's basis. The box's reached 3.5% in tests with Cs, at 3 eV. VASP's error is given as a percentage only where the all-electron repulsion is over 3 eV. A null is a run that didn't converge or finish, as VASP's may not where its spheres overlap far.", "values": [{"distance_Å": 0.9, "all_electrons_eV": 160.2, "VASP_eV": {"Mg and Ta at 400 eV": 36.01, "Mg_pv and Ta_pv at 500 eV": 190.5, "Mg_sv_GW and Ta_sv_GW at 900 eV": 174.5}, "error_in_%": {"Mg and Ta at 400 eV": -77.5, "Mg_pv and Ta_pv at 500 eV": 18.9, "Mg_sv_GW and Ta_sv_GW at 900 eV": 9.0}}, {"distance_Å": 1.0, "all_electrons_eV": 106.4, "VASP_eV": {"Mg and Ta at 400 eV": 29.09, "Mg_pv and Ta_pv at 500 eV": 124.5, "Mg_sv_GW and Ta_sv_GW at 900 eV": 112.0}, "error_in_%": {"Mg and Ta at 400 eV": -72.7, "Mg_pv and Ta_pv at 500 eV": 17.0, "Mg_sv_GW and Ta_sv_GW at 900 eV": 5.3}}, {"distance_Å": 1.1, "all_electrons_eV": 70.76, "VASP_eV": {"Mg and Ta at 400 eV": 24.01, "Mg_pv and Ta_pv at 500 eV": 80.1, "Mg_sv_GW and Ta_sv_GW at 900 eV": 72.67}, "error_in_%": {"Mg and Ta at 400 eV": -66.1, "Mg_pv and Ta_pv at 500 eV": 13.2, "Mg_sv_GW and Ta_sv_GW at 900 eV": 2.7}}, {"distance_Å": 1.2, "all_electrons_eV": 46.8, "VASP_eV": {"Mg and Ta at 400 eV": 19.41, "Mg_pv and Ta_pv at 500 eV": 50.84, "Mg_sv_GW and Ta_sv_GW at 900 eV": 47.44}, "error_in_%": {"Mg and Ta at 400 eV": -58.5, "Mg_pv and Ta_pv at 500 eV": 8.6, "Mg_sv_GW and Ta_sv_GW at 900 eV": 1.4}}, {"distance_Å": 1.3, "all_electrons_eV": 30.94, "VASP_eV": {"Mg and Ta at 400 eV": 15.34, "Mg_pv and Ta_pv at 500 eV": 32.3, "Mg_sv_GW and Ta_sv_GW at 900 eV": 31.24}, "error_in_%": {"Mg and Ta at 400 eV": -50.4, "Mg_pv and Ta_pv at 500 eV": 4.4, "Mg_sv_GW and Ta_sv_GW at 900 eV": 1.0}}, {"distance_Å": 1.4, "all_electrons_eV": 20.63, "VASP_eV": {"Mg and Ta at 400 eV": 11.95, "Mg_pv and Ta_pv at 500 eV": 20.93, "Mg_sv_GW and Ta_sv_GW at 900 eV": 20.83}, "error_in_%": {"Mg and Ta at 400 eV": -42.1, "Mg_pv and Ta_pv at 500 eV": 1.5, "Mg_sv_GW and Ta_sv_GW at 900 eV": 1.0}}, {"distance_Å": 1.5, "all_electrons_eV": 13.94, "VASP_eV": {"Mg and Ta at 400 eV": 9.206, "Mg_pv and Ta_pv at 500 eV": 13.99, "Mg_sv_GW and Ta_sv_GW at 900 eV": 14.09}, "error_in_%": {"Mg and Ta at 400 eV": -33.9, "Mg_pv and Ta_pv at 500 eV": 0.4, "Mg_sv_GW and Ta_sv_GW at 900 eV": 1.1}}, {"distance_Å": 1.6, "all_electrons_eV": 9.541, "VASP_eV": {"Mg and Ta at 400 eV": 6.998, "Mg_pv and Ta_pv at 500 eV": 9.604, "Mg_sv_GW and Ta_sv_GW at 900 eV": 9.634}, "error_in_%": {"Mg and Ta at 400 eV": -26.7, "Mg_pv and Ta_pv at 500 eV": 0.7, "Mg_sv_GW and Ta_sv_GW at 900 eV": 1.0}}, {"distance_Å": 1.8, "all_electrons_eV": 4.505, "VASP_eV": {"Mg and Ta at 400 eV": 3.78, "Mg_pv and Ta_pv at 500 eV": 4.572, "Mg_sv_GW and Ta_sv_GW at 900 eV": 4.528}, "error_in_%": {"Mg and Ta at 400 eV": -16.1, "Mg_pv and Ta_pv at 500 eV": 1.5, "Mg_sv_GW and Ta_sv_GW at 900 eV": 0.5}}, {"distance_Å": 2.0, "all_electrons_eV": 1.919, "VASP_eV": {"Mg and Ta at 400 eV": 1.709, "Mg_pv and Ta_pv at 500 eV": 1.962, "Mg_sv_GW and Ta_sv_GW at 900 eV": 1.931}}, {"distance_Å": 2.2, "all_electrons_eV": 0.515, "VASP_eV": {"Mg and Ta at 400 eV": 0.457, "Mg_pv and Ta_pv at 500 eV": 0.55, "Mg_sv_GW and Ta_sv_GW at 900 eV": 0.529}}]}, "notes_on_the_results": {"doubts": ["At 2.2 Å a coupled-cluster amplitude is over 0.25, so one determinant describes the pair poorly, and MP2 and CCSD(T) are less sure there."]}, "run_times": ["a free atom's levels in PySCF, in r²SCAN and then Hartree–Fock, to choose its frozen core, 2 runs (1 atoms): 2 to 37 s each on 16 vCPUs (AMD EPYC).", "all-electron runs of a free atom in PySCF: a search of its configurations in r²SCAN, and then LDA, PBE0, ωB97M-V, Hartree–Fock, MP2 and CCSD(T), 2 runs (1 atoms): 10 to 904 s each on 16 vCPUs (AMD EPYC).", "all-electron runs of the pair at each distance in PySCF: a search of its configurations in r²SCAN, and then LDA, PBE0, ωB97M-V, Hartree–Fock, MP2 and CCSD(T) (2 atoms): 8,407 s on 32 vCPUs (AMD EPYC).", "a search of the pair's configurations, in all-electron Hartree–Fock in PySCF (2 atoms): 8,163 s on 16 vCPUs (Intel Xeon).", "all-electron runs of a free atom in PySCF, from each high-spin filling of its s and d orbitals: r²SCAN, LDA, PBE0, ωB97M-V, Hartree–Fock, MP2 and CCSD(T) (1 atoms): 294 s on 16 vCPUs (AMD EPYC).", "all-electron r²SCAN single points without spin in PySCF, of the pair and its atoms (2 atoms): 150 s on 16 vCPUs (AMD EPYC)."]}